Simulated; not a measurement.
{"formula": "RbLiPbF6", "space_group": "P-31c", "property": "orbital make-up of the electronic states", "method": {"name": "r²SCAN, with Löwdin's projections of the states", "program": "our DFT code", "known_error": "In our tests on 61 crystals, our DFT code and VASP agreed within 0.05 eV on a centre and 1 point on a share nine times in ten, but another choice of orbitals often changes a share by 10 to 60% of itself, and typically moves a centre by 0.1 eV, or by 0.3 for an early metal's d and 0.7 for a metal's p."}, "notes": ["Our DFT code projects the states on free atoms' orbitals, made orthogonal by Löwdin's method, and our own script averages over energy, so counts and shares are approximate.", "A shell's centre is the mean energy of the middle 80% of its filled states, over all its element's atoms, and its marks are the means around their 10% and 90% points. Its count includes its share of the bonds, so a formally empty shell has one too.", "What a shell has below the lowest energy that is counted, as in the 2s bands of N, O and F, is left out, so its count can be short.", "Energies are from the valence-band top, and states are counted down to −12 eV, or −17 for Rb 4p and Pb 6s. A shell may have gaps between its marks, so its centre is a mean and needn't be a level. Weight in a distant band can pull a mark far out, and the centre too.", "The shares of the highest filled and the lowest empty state are means over any states that are degenerate with them. Those within 0.3 eV can differ, since a flatter band nearby can outweigh that state.", "The rest of the states lies in shells that aren't named, such as most elements' outer s, or in no orbital, as between the atoms. Most metals' empty p shells aren't projected on, so their neighbours' counts and shares take in part of that weight.", "These states are calculated without spin–orbit coupling, which would split Pb 6p and Rb 4p.", "The remaining notes are on the crystal's structure and ground state.", "The gap of a halide in r²SCAN is typically 25 to 35% too narrow, by our tests."], "values": {"filled_shells": {"Rb 4p": {"electrons_per_atom": 6.0, "centre_eV": -5.88, "lower_mark_eV": -6.0, "upper_mark_eV": -5.5}, "Pb 6s": {"electrons_per_atom": 0.8, "centre_eV": -5.31, "lower_mark_eV": -5.8, "upper_mark_eV": -5.2}, "Pb 6p": {"electrons_per_atom": 0.7, "centre_eV": -2.22, "lower_mark_eV": -2.4, "upper_mark_eV": -1.5}, "F 2p": {"electrons_per_atom": 5.6, "centre_eV": -0.81, "lower_mark_eV": -2.5, "upper_mark_eV": -0.1}}, "shares_within_0.3_eV_of_the_valence_band_top_percent": {"F 2p": 98, "the rest": 2}, "shares_within_0.3_eV_of_the_conduction_band_bottom_percent": {"F 2p": 40, "Pb 6s": 40, "the rest": 21}, "shares_of_the_highest_filled_state_percent": {"F 2p": 96, "the rest": 4}, "shares_of_the_lowest_empty_state_percent": {"F 2p": 36, "Pb 6s": 35, "the rest": 28}}, "structure": {"cell": {"a": 5.459, "c": 12.276}, "sites": [["Rb", "2b", 0, 0, 0], ["Li", "2c", "1/3", "2/3", 0.25], ["Pb", "2d", "2/3", "1/3", 0.25], ["F", "12i", 0.0042, 0.3803, 0.1562]], "relaxed_in": "r²SCAN", "starting_structure": "a calculated one from the Alexandria database"}, "ground_state": {"method": "r²SCAN", "program": "our DFT code", "energy_above_hull_meV_per_atom": 26, "magnetic_order": "none"}, "notes_on_the_results": {"notes": ["The highest energy at which Rb 4p holds most of the states is −5.80 eV, and the next band begins 0.40 eV above that."]}, "run_times": {"this_property": ["Our DFT code, r²SCAN single point with density of states (18 atoms, 108 k-points, 720-point k-mesh for the density of states): 22 s on 16 vCPUs (Intel Xeon)."]}}